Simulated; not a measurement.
{"formula": "Ba2AuAs", "space_group": "R3m", "property": "relaxed structure and formation energy", "method": {"name": "r²SCAN+rVV10", "program": "our DFT code"}, "notes": ["A learned potential took the relaxation's first steps, and DFT finished it. No distortion of lower symmetry was looked for, except any that an order of spins or orbitals brings, so the crystal may be unstable against one.", "The values with spin–orbit coupling rest on a further run, with no atom moved. All the others leave it out. In our tests on six compounds, our DFT code and VASP differed by 0.01 eV per atom on average in the coupling's effect on the formation energy.", "The hull is built from a list of measured and predicted phases of these elements, in the same method. Most of those were relaxed by a learned potential and then loosely by DFT, which in a few left the potential's cell as it was.", "In our tests the cohesive energies of 22 transition metals missed by 0.4 eV per atom on average, and a compound carries its elements' errors in proportion.", "A label such as Ba1 counts that element's sites, in the structure's order.", "The formation energy is relative to bcc Ba, fcc Au and grey As."], "caution": "Some of these results are doubtful; see the notes after them.", "values": {"formation_energy_eV_per_atom": -1.03, "energy_above_hull_meV_per_atom": 122, "cohesive_energy_eV_per_atom": 3.86, "band_gap_eV": 0.8, "gap_is_direct": false, "least_direct_gap_eV": 0.89, "density_g_per_cm3": 6.1, "volume_Å3_per_atom": 37.19, "magnetic_order": "none", "formation_energy_with_spin_orbit_eV_per_atom": -1.004, "band_gap_with_spin_orbit_eV": 0.74, "least_direct_gap_with_spin_orbit_eV": 0.84, "dimensions_of_bonding": 3, "is_polar": true, "nearest_neighbours_Å": {"Ba–As": 3.21, "Ba–Au": 3.45}, "neighbours": {"Ba1": "3 As at 3.23 Å and 3 Au at 3.48 Å", "Ba2": "3 As at 3.21 Å and 3 Au at 3.45 Å", "Au": "6 Ba (3 at 3.45 and 3 at 3.48 Å)", "As": "6 Ba (3 at 3.21 and 3 at 3.23 Å) [AsBa₆ octahedron, angles 87 to 93°]"}, "lowest_mixture_of_other_formulas": [{"formula": "Ba8AuAs5", "space_group": "I-4", "share_of_atoms": 0.7, "formation_energy_eV_per_atom": -1.316, "structure_is_from": "Alexandria"}, {"formula": "BaAu2", "space_group": "P6/mmm", "share_of_atoms": 0.3, "formation_energy_eV_per_atom": -0.771, "structure_is_from": "the Materials Project"}], "energy_above_that_mixture_meV_per_atom": 122}, "structure": {"cell": {"a": 4.675, "c": 23.575}, "sites": [["Ba", "3a", 0, 0, 0], ["Ba", "3a", 0, 0, 0.1843], ["Au", "3a", 0, 0, 0.4267], ["As", "3a", 0, 0, 0.5915]], "relaxed_in": "r²SCAN+rVV10", "before_relaxation": {"source": "a calculated one from the Alexandria database", "space_group": "R3m", "cell": {"a": 4.74, "c": 24.25}, "sites": [["Ba", "3a", 0, 0, 0], ["Ba", "3a", 0, 0, 0.187], ["Au", "3a", 0, 0, 0.428], ["As", "3a", 0, 0, 0.5929]]}}, "notes_on_the_results": {"notes": ["Through its 3 As, each Ba shares edges with 3 Ba, and corners with 9 Ba (Ba–As–Ba 93 to 180°). That count leaves out Au.", "Another structure of this formula, one from the Materials Project in space group Fm-3m, lies 106 meV per atom below the crystal. That structure has a formation energy of −1.136 eV per atom and 31.1 Å³ per atom, and is listed with 4 atoms in its primitive cell. On its own mesh of k-points, that structure's gap is 1.0 eV in r²SCAN+rVV10.", "No moments survive from a start with parallel spins.", "The band gap is indirect, from the zone-boundary point k = (0.5, 0, 0.5) to the zone-boundary point k = (0, 0.5, 1). The least direct gap lies at the zone-boundary point k = (0, 0.5, 1). Here k is in the reciprocal axes of the conventional cell.", "At its size, the gap in r²SCAN+rVV10 is typically 20 to 40% too narrow, by our tests, and can be under half the real one."], "on_the_method": {"known_error": "On compounds with a large volume per atom in our tests, it missed measured formation enthalpies by 0.06 eV per atom and volumes by 1.7% on average. Its competing phases and elements may have used any of our builds. Put on one zero, their energies agreed within 0.13 meV per atom in nine of ten, but about one magnetic run in fifty ended in another state."}}, "run_times": {"relaxation_and_ground_state": ["The learned potential PET-MAD, first guess at the structure, which DFT may not use (4 atoms): 9 s on 4 vCPUs (AMD EPYC).", "Our DFT code, r²SCAN+rVV10 single point, 3 runs (4 atoms): from 6 s (108 k-points) to 8 s (256 k-points) on 4 vCPUs (AMD EPYC), summing to 21 s.", "Our DFT code, r²SCAN+rVV10 relaxation, 2 runs (4 atoms): 11 s (108 k-points, 5 steps) and 13 s (256 k-points, 3 steps) on 4 vCPUs (AMD EPYC).", "Our DFT code, r²SCAN+rVV10 single point with band energies, 2 runs (4 atoms, 196 k-points): 9 s (bands at 19 k-points) and 16 s (bands at 98 k-points) on 4 vCPUs (AMD EPYC).", "Our DFT code, r²SCAN+rVV10+SOC single point with band energies (4 atoms, 108 k-points, bands at 10 k-points): 12 s on 4 vCPUs (AMD EPYC).", "Together these used 6.1 vCPU-minutes."]}}